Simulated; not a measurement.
{"formula": "NaTaO3", "space_group": "Pm-3m", "property": "band gap under pressure", "method": {"name": "r²SCAN, from cells of slightly less and more volume with the shape and atoms relaxed, at 0 K", "program": "dft", "known_error": "In our tests of r²SCAN on nine mostly stiff crystals without moments, the gap's dE/d ln V was on average 1.0 eV from the measured one and its dE/dP 7 meV per GPa, though a soft crystal's error per GPa can be many times that."}, "notes": ["The slopes leave out spin–orbit coupling, which can change them.", "The remaining notes are on the crystal's structure and ground state.", "A measured crystal that otherwise matches it is reported with a distortion to a lower symmetry, which the calculated one lacks.", "The gap in r²SCAN is typically 20 to 30% too narrow, by our tests.", "With spin–orbit coupling a gap in r²SCAN is usually too narrow, so it needn't be nearer the real one than the gap without."], "structure": {"cell": {"a": 3.945}, "sites": [["Na", "1a", 0, 0, 0], ["Ta", "1b", 0.5, 0.5, 0.5], ["O", "3c", 0, 0.5, 0.5]], "relaxed_in": "r²SCAN", "starting_structure": "a calculated one from the Materials Project"}, "values": {"gap_slope_with_pressure_meV_per_GPa": 13.4, "gap_slope_with_log_volume_eV": -2.86, "least_direct_gap_slope_with_log_volume_eV": -2.3, "hydrostatic_bulk_modulus_GPa": 213}, "ground_state": {"method": "r²SCAN", "program": "dft", "energy_above_hull_meV_per_atom": 24, "band_gap_eV": 2.81, "band_gap_with_spin_orbit_eV": 2.65, "magnetic_order": "none"}, "notes_on_the_results": {"notes": ["With 2% less and more volume (steps of 0.02 in ln V), and the shape and atoms relaxed, the pressure changes by +4.44 and −4.08 GPa, which is a bulk modulus of 213 GPa.", "The r²SCAN gap changes by +57 meV when squeezed and by −58 meV when stretched, so dE/d ln V is −2.86 eV and dE/dP is 13.4 meV per GPa.", "The least direct gap changes by +44 meV when squeezed and by −48 meV when stretched, so its dE/d ln V is −2.30 eV and its dE/dP is 10.8 meV per GPa.", "The remaining notes are on the crystal's structure and ground state.", "The crystal lies 24 meV per atom above another structure of this formula, a measured one (COD 2310716) in space group Pnma."]}, "run_times": {"this_property": ["r²SCAN relaxation in a fixed cell, 3 runs (5 atoms, 686 k-points, 1 step): 6 to 8 s each on 4 vCPUs (Intel Xeon), summing to 21 s.", "r²SCAN single point with band energies, 3 runs (5 atoms, 128 k-points): from 5 s (bands at 36 k-points) to 5 s (bands at 28 k-points) on 4 vCPUs (Intel Xeon), summing to 15 s.", "Together these used 2.4 vCPU-minutes."]}}